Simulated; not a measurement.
{"title": "H• breaking the Si–Ge back bond of (*Ge)₂(*SiH)SiH, from the Si side, on Si(100)-(2×1), with one H on each dimer atom", "sort": "a radical's attack on a back bond", "process": "chemical etching, by neutral molecules or atoms in a vacuum, with no ions, light or solvent", "equation": "(*Ge)₂(*SiH)SiH + H(g) → (*Ge)(*SiH)SiH₂ + *Ge•", "notation": "A star marks an atom that is bound to the rest of the solid, a dot a dangling bond, and (g) one molecule or atom in the gas.", "surface": "Si(100)-(2×1), with one H on each dimer atom. Ge took the place of two of the Si atoms that bind the reacting atom to the solid.", "molecules": ["H, hydrogen atom"], "series": [{"series": "A radical breaks one of a surface atom's bonds (the etchant: H; the surface: Si(100)-(2×1), with one H on each dimer atom; the site: 1; the atom's end groups: H; the atom's bonds to the solid: 3; the atom that the radical attacks: the reacting one; the atom's replaced neighbours: 2 Ge; the kind of bond: one to the solid)", "what_changes": "the bond", "here": "to *Ge (a back bond)"}, {"series": "A radical breaks one of a surface atom's bonds (the etchant: H; the surface: Si(100)-(2×1), with one H on each dimer atom; the site: 1; the atom's end groups: H; the atom's bonds to the solid: 3; the atom that the radical attacks: the reacting one; the kind of bond: one to the solid)", "what_changes": "the atom's replaced neighbours, and where an atom has unlike bonds the one that breaks", "here": "2 Ge, bond to *Ge (a back bond)"}], "method": {"slab": "The slab was cut from the bulk crystal, with 7 atomic layers and an H-capped back. The lowest 2 layers and their H are held. For this record DFT relaxed all but the 32 held atoms of the slab's 80 (Ge₂Si₅₄H₂₄), in a periodic cell of 10.87 by 10.87 Å at 90° (1.18 nm²) that is 25 Å high.", "dft": "Plane-wave PAW DFT, with a cutoff of 510 eV (around which the plane waves fade out), a 2×2 mesh of k-points shifted from Γ by 0.5 and 0.5 of a step, Gaussian smearing of 0.01 eV and a dipole correction. Each gas is one molecule in a box, at the same cutoff. Structures were converged on r²SCAN+rVV10's own forces, to 0.03 eV/Å unless a doubt says otherwise, by our optimiser, in which a learned potential only chooses the next point. Each energy is then a single point with a search for lower electronic states, magnetic ones included. The values in HSE06-D3(BJ), rev-vdW-DF2 and RPBE are such single points on r²SCAN+rVV10's structures, and not those methods' own minima or saddles. RPBE has no dispersion term, so can put a state that dispersion binds, as it does a large adsorbed molecule, far too high.", "search": "Paths were searched with the potential PET-MAD (PET-MAD-S 1.6, learned from r²SCAN without spin), with D3(BJ) added. From 2 choices of reacting atoms it relaxed 80 poses with the bonds half made, tried to climb from 5 of them to saddles, and drove the bonds from 26 other starts, and found 0 paths. The lowest paths, if any, were then tried in DFT. A lower path, or another reaction altogether, may exist. Any barrier between the gas and the path's start wasn't searched for in DFT. Beside those counts, a second search from 24 new starts, with another learned potential, offered DFT no further path. Paths that begin after some other reaction were refused. The lowest product was also sought by a second search, from new starts. Products with no other broken bond were also sought from every side of the bond. The searches for paths gave DFT none of this step. In a further try DFT led the etchant to the bond along 5 open lines, which PET-MAD had helped to choose. On a line, one of the etchant's atoms was held near points 0.2 Å apart while the rest relaxed roughly, and was then let go. Saddles were sought freely from the humps of any line that ended as asked. Of 5 starts, 3 gave the step's new bonds with no other change, and 2 took the etchant to another atom or bond. The path that is given came from that try.", "clusters": "A value “on a cluster” is the slab's in HSE06-D3(BJ), plus the named method's less HSE06-D3(BJ)'s on H17Ge2Si7, which is cut from each structure around the reacting atoms, with H on its 12 cut bonds. A gas is its own cluster. Those runs are the DFT code's, all-electron and scalar-relativistic, with the functionals in x2c-TZVPPall with added diffuse functions, and with no counterpoise correction. CCSD(T) is on restricted Hartree–Fock orbitals, with a frozen core and frozen natural orbitals, in x2c-TZVPPall, and MP2 adds the step to x2c-QZVPPall with diffuse functions, without extrapolating. Whatever the cluster leaves out, such as most of a molecule's binding by dispersion, stays the hybrid's. As a test of the cut, the change from r²SCAN+rVV10 to HSE06-D3(BJ) in the reaction energy differs by 0.00 eV between cluster and slab, or 0% of that value.", "zero_point_terms": "They are harmonic, from the vibrations of 11 atoms at and around the reacting bonds, with all the others held.", "warnings": "The optimiser's points go through the program's interface for dynamics, which can warn of a trajectory's energy whenever the search jumps to an unrelated structure. A real change of electronic state at a given structure shows against its single point, and is then listed as a doubt."}, "known_errors": ["For five abstractions of H from silanes and germane by H or Br atoms in the gas, whose measured activation energies are 0.03 to 0.22 eV, r²SCAN+rVV10 and HSE06-D3(BJ) gave no barrier, and CCSD(T) on r²SCAN+rVV10's paths was 67% too low, so all missed our mark. The highest step of one atom's removal didn't predict the measured activation energies of eight whole etches of Si and SiO₂, and missed our mark. Three of those, all by halogens or their atoms, had a stage for which no path to a stable product was found, and the other five were off by 0.8 eV on average (about 80%).", "In a random 44 steps with a whole barrier, a harder search from another seed moved that by a mean 0.04 eV (3%), and lowered no highest saddle by over 0.05 eV, but in two it found only a barrier 0.3 or 0.5 eV (5 or 48%) higher. Of eight with a partial or stray path, it lowered one by 1.05 eV (75% of those barriers' mean). Of 11 with no barrier, it gave a saddle in one. ", "Energies are electronic ones, extrapolated to no smearing, with no zero-point, thermal or entropy terms and no spin–orbit coupling. They hold for this slab and coverage, and the slab's size wasn't varied for this case."], "doubts": ["Semilocal DFT spreads an unpaired electron too widely, which usually lowers a radical's barriers, and can remove them.", "This is the flat monohydride, whereas a wafer that was last cleaned in HF is rougher and richer in H."], "reacting_bonds": {"mechanism_searched": "The radical binds to the reacting Si atom, and the bond parts. An attack on the bond's other atom is another step.", "site_and_mechanism": "directly", "bonds_to_form": ["Si49–H81"], "bonds_to_break": ["Si49–Ge41"]}, "outcome": "No barrier was found along this path. DFT followed it to the reacted state. It starts 0.05 eV below the reactants apart, with the gas's nearest atom 2.5 Å from one of the surface's. The etchant was led in along one line, and was let go 1.9 Å from the atom at which it was aimed. From any point to a later one the energy rose by no more than 0.01 eV. A free etchant may well be drawn to another atom first.", "values": [{"quantity": "barrier from the path's start to its end", "definition": "No saddle was found, in r²SCAN+rVV10. The other methods didn't test that.", "eV": {"r²SCAN+rVV10": 0.0}}, {"quantity": "reaction energy", "definition": "The energy of the path's end less that of the reactants apart. It's negative where the step releases energy. The product is the minimum in which this path ends, and may not be the lowest.", "eV": {"r²SCAN+rVV10": -1.16, "CCSD(T) on a cluster": -1.07, "HSE06-D3(BJ)": -1.07, "rev-vdW-DF2": -1.29, "RPBE": -1.08, "ωB97M-V on a cluster": -1.18}, "agreement": "The slab's 3 methods with dispersion agree on the sign, and span 0.22 eV, or 19% of r²SCAN+rVV10's value. RPBE, without dispersion, has the same sign as r²SCAN+rVV10.", "zero_point_term_to_add_eV": {"r²SCAN+rVV10": 0.19}}], "notes": ["A separate search over sites and conformers found no product of this equation alone that lies more than 0.05 eV below this path's."], "states": {"about": "All of these are r²SCAN+rVV10's, unless a key names another method. An atom's number is its place in the cell, and a bonded neighbour is any atom within about 1.3 times the sum of the covalent radii, which at a saddle can be a mere contact. Energies count from the surface before the step, with any arriving gas far away. Stiff vibrations are the harmonic ones above 1300 cm⁻¹, of the atoms around the reacting bonds alone. Bader's charges are left out where their basins were doubtful, and on a slab with covalent bonds between like atoms, where their signs can mislead. Löwdin's are on another scale, and are too positive by the electrons that their orbitals miss, as their mean shows. Atoms' moments are Hirshfeld's. A slab's gap and edges are those of the whole thin slab at its k-points, surface states and underside included, so they aren't the material's own. Those points omit Γ, so they can overstate even the slab's gap, and serve only to compare states. The dipole is the whole cell's, and is positive where its positive end is on top.", "in_order": [{"state": "the surface before the step", "is": "a minimum", "lengths_Å": {"Si49–Ge41": 2.39}, "stiff_vibrations_per_cm": [2155, 2160, 2164], "bonded_neighbours_Å": {"Ge41": "Si49 2.39, Si50 2.39, Si37 2.39, Si34 2.41", "Si49": "H73 1.49, Ge48 2.39, Ge41 2.39, Si52 2.40"}, "loewdin_charges_e": {"Ge41": -0.1, "Si49": 0.21, "mean of all atoms": 0.04}, "gap_eV": {"r²SCAN+rVV10": 1.68, "HSE06-D3(BJ)": 2.11}, "band_edges_from_the_vacuum_eV": {"r²SCAN+rVV10": {"highest_filled": -5.21, "lowest_empty": -3.53}, "HSE06-D3(BJ)": {"highest_filled": -5.45, "lowest_empty": -3.34}}, "dipole_e_Å": 0.04}, {"state": "the arriving gas", "is": "an atom of H", "bonded_neighbours_Å": {"H81": "none"}, "loewdin_charges_e": {"H81": 0.0, "mean of all atoms": 0.0}, "moments_muB": {"molecule": 1.0, "H81": 1.0}}, {"state": "the path's start", "is": "no minimum, but the outer end of the line along which the etchant was led", "energy_eV": -0.05, "lengths_Å": {"Si49–H81": 3.51, "Si49–Ge41": 2.39}}, {"state": "the path's end", "is": "a minimum", "energy_eV": -1.16, "lengths_Å": {"Si49–H81": 1.5, "Si49–Ge41": 3.29}, "stiff_vibrations_per_cm": [2111, 2149, 2161, 2185], "bonded_neighbours_Å": {"Ge41": "Si37 2.37, Si34 2.38, Si50 2.38", "Si49": "H73 1.49, H81 1.50, Si52 2.38, Ge48 2.43", "H81": "Si49 1.50"}, "loewdin_charges_e": {"Ge41": -0.08, "Si49": 0.28, "H81": -0.07, "mean of all atoms": 0.04}, "moments_muB": {"cell": 1.0, "Ge41": 0.46}, "gap_eV": {"r²SCAN+rVV10": 0.69, "HSE06-D3(BJ)": 1.03}, "dipole_e_Å": 0.01}]}, "structures": {"about": "Positions in Å of the reacting groups and the atoms that hold them, with the vacuum along +z. The minima and saddles are r²SCAN+rVV10's. The slab is periodic in its plane, so two bonded atoms may be printed a cell apart.", "the path's start": "Si34 2.70 8.17 12.47; Si37 5.45 5.42 12.23; Ge41 4.15 6.73 13.76; Ge48 1.42 4.01 13.76; Si49 3.25 4.91 15.00; Si50 5.98 7.66 14.97; Si52 4.95 3.21 14.96; H73 2.88 5.27 16.40; H81 3.17 3.63 18.27", "the path's end": "Si34 2.68 8.21 12.43; Si37 5.42 5.40 12.23; Ge41 4.16 6.80 13.66; Ge48 1.48 4.02 13.83; Si49 3.12 4.35 15.59; Si50 5.96 7.65 14.97; Si52 5.04 3.07 15.01; H73 3.34 5.69 16.20; H81 2.53 3.52 16.70"}, "run_times": ["r²SCAN+rVV10 relaxation, with the learned potential PET-MAD choosing the steps, 5 runs (80 to 81 atoms): 48 to 403 s each on 16 vCPUs (AMD EPYC, AMD EPYC 9755, Intel Xeon).", "r²SCAN+rVV10 single point, with a search for lower electronic states, 9 runs (80 to 81 atoms): 41 to 260 s each on 16 vCPUs (AMD EPYC, Intel Xeon).", "search for the step's paths with the learned potential PET-MAD and D3(BJ), 2 runs (81 atoms): 190 to 2,891 s each on 16 vCPUs (AMD EPYC, Intel Xeon).", "starts for a second search with the learned potential PET-MAD and D3(BJ), 2 runs (81 atoms): 129 to 166 s each on 8 vCPUs (AMD EPYC).", "searches for saddles and their ends with a learned potential, and not DFT, 2 runs (81 atoms): 28 to 70 s each on one shared H100.", "search for the lowest product with the learned potential PET-MAD and D3(BJ) (81 atoms): 188 s on 16 vCPUs (AMD EPYC).", "r²SCAN+rVV10 relaxation of a molecule in the DFT code, with the learned potential PET-MAD choosing the steps (1 atoms): 36 s on 8 vCPUs (AMD EPYC).", "r²SCAN+rVV10 single point of a molecule in the DFT code, with a search for lower electronic states (1 atoms): 39 s on 8 vCPUs (AMD EPYC).", "r²SCAN+rVV10 search for saddles and their ends in the DFT code, with the learned potential PET-MAD choosing the steps (81 atoms): 443 s on 16 vCPUs (Intel Xeon).", "rev-vdW-DF2 single point of a molecule in the DFT code, with a search for lower electronic states (1 atoms): 11 s on 8 vCPUs (AMD EPYC).", "RPBE single point of a molecule in the DFT code, with a search for lower electronic states (1 atoms): 8 s on 8 vCPUs (AMD EPYC).", "HSE06-D3(BJ) single point of a molecule in the DFT code, with a search for lower electronic states (1 atoms): 8 s on 8 vCPUs (AMD EPYC).", "rev-vdW-DF2 single point, with a search for lower electronic states, 3 runs (80 to 81 atoms): 64 to 110 s each on 16 vCPUs (AMD EPYC).", "RPBE single point, with a search for lower electronic states, 3 runs (80 to 81 atoms): 38 to 114 s each on 16 vCPUs (AMD EPYC, Intel Xeon).", "HSE06-D3(BJ) single point, with a search for lower electronic states (80 atoms): 12 s on one H200.", "HSE06-D3(BJ) single point, with a search for lower electronic states (81 atoms): 527 s on 16 vCPUs (Intel Xeon).", "r²SCAN+rVV10 force constants by finite differences in the DFT code, 4 runs (80 to 81 atoms): 473 to 1,584 s each on 16 vCPUs (AMD EPYC, Intel Xeon).", "r²SCAN+rVV10 force constants by finite differences in the DFT code (1 atoms): 29 s on 8 vCPUs (AMD EPYC).", "single points of a molecule or a capped cluster in HSE06-D3(BJ), ωB97M-V, r²SCAN+rVV10, in a triple-zeta basis, in the DFT code, 5 runs (1 to 29 atoms): 4 to 121 s each on 8 vCPUs (AMD EPYC, Intel Xeon).", "CCSD(T) of a molecule or a capped cluster in a triple-zeta basis, with MP2 in a quadruple-zeta one, in the DFT code, 4 runs (25 to 29 atoms): 337 to 1,277 s each on 32 vCPUs (AMD EPYC, Intel Xeon).", "CCSD(T) of a molecule or a capped cluster in a triple-zeta basis, with MP2 in a quadruple-zeta one, in the DFT code (1 atoms): 3 s on 8 vCPUs (AMD EPYC).", "search for open lines to the bond with the learned potential PET-MAD and D3(BJ) (81 atoms): 266 s on 16 vCPUs (AMD EPYC).", "r²SCAN+rVV10 search for a direct attack in the DFT code, with the learned potential PET-MAD choosing the steps, 5 runs (81 atoms): 370 to 1,267 s each on 16 vCPUs (AMD EPYC, Intel Xeon).", "first guesses at the step's saddles with the learned potential PET-MAD and D3(BJ) (81 atoms): 183 s on 16 vCPUs (AMD EPYC).", "relaxations with a learned potential, and not DFT (81 atoms): 6 s on one shared H100.", "checks of the proposed structures with the learned potential PET-MAD and D3(BJ) (81 atoms): 16 s on 8 vCPUs (Intel Xeon).", "search for an intact product with the learned potential PET-MAD and D3(BJ) (81 atoms): 251 s on 16 vCPUs (AMD EPYC).", "HSE06-D3(BJ) single point, with a search for lower electronic states (81 atoms): 14 s on one H100."]}